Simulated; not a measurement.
{"material": "amorphous SiO₂/largely crystalline HfO₂ with an oxide layer of 75% Y and 25% Eu", "family": "dipole layers between amorphous silica and largely crystalline hafnia", "design": {"dopant": "Y", "codopant": "Eu", "share": 25}, "added_cations_1e14_per_cm2": {"Eu": 1.81, "Y": 5.44}, "method": "Learned potentials made this structure. NEP89 quenched the two films, and PET-MAD relaxed them, and then, with every mass set to 25 u, melted the middle of the stack at 5000 K, held it at 3200 K for 4.5 ps, cooled it to 1400 K in 9 ps and then to 100 K, and relaxed it. r²SCAN in VASP at 420 eV (PAW, Γ point, dipole correction) then relaxed it for up to 12 steps, towards 0.12 eV/Å. Atoms tagged 0 stayed where the potentials put them, and those tagged 2 moved as one body. A threshold shift is the vacuum step of a blank, which is the same stack with a layer of HfO₂, less this stack's. The learned potential is poor for open 4f shells, so it melted Y in place of Eu, and only the DFT relaxation tells the two apart. There Eu is trivalent, with its 4f electrons held in the core, so their levels are left out of the gap. Our DFT code has no PAW file of Eu, Gd or Yb with 4f in the core, so VASP calculated these cells. The undoped ones are our DFT code's.", "check_against_measurements": "This method missed its check: for six elements, differences between mean shifts were 0.32 V off, where 0.25 was allowed and predicting no change gives 0.44. That supports a large change's direction, and not its size. The other quantities are unchecked. No measured shift was compared for Eu. Measured with Y alone, in other stacks: −0.14 V for 0.1 nm of its oxide, and −0.22 V for 0.7 nm (Zheng et al., IEEE Transactions on Electron Devices, 2022).", "limits": "There is no silicon channel, gate metal or fixed charge, and the layer was put at the interface by hand. The potentials have no explicit long-range electrostatics. PET-MAD's energies favour large dipoles more than r²SCAN's do, so it probably exaggerates differences between layers. The slab's free faces can set its gap. The melt's height is fixed by an assumed volume for each oxide, which the added thickness mostly repeats.", "note": "This is one small glass. Its step scatters from glass to glass by 0.6 to 1.2 V, depending on the layer, so only the mean of many is a prediction. A state's shares are of its weight inside VASP's PAW spheres, and another division would give other shares.", "zero_of_the_shifts": "The blank only adds HfO₂ to HfO₂, which should shift nothing, yet its vacuum step lies 0.26 ± 0.05 V from that of the stack with no layer, for an unknown cause. So the zero of these shifts is unsure by about that much, and those from the blank were mostly more negative than the measured ones.", "threshold_shift_of_all_cells_V": {"mean": -0.601, "standard_error": 0.073, "cells": 128, "mean_from_the_stack_with_no_layer": -0.336}, "r2SCAN": {"vacuum_step_hafnia_less_silica_eV": -0.884, "slab_gap_eV": 4.278, "highest_filled_state_shares": {"O": 0.91, "Si": 0.0, "Hf": 0.04, "Y": 0.04, "Eu": 0.0}, "lowest_empty_state_shares": {"O": 0.24, "Si": 0.04, "Hf": 0.33, "Y": 0.23, "Eu": 0.16}, "threshold_shift_V": -1.039, "largest_force_left_eV_per_angstrom": 0.08, "dopants": {"Eu": {"effective_coordination_number": 5.42, "oxygen_bond_angstrom": 2.295, "share_of_its_oxygens_on_Si": 0.18, "share_of_its_oxygens_on_Hf": 0.73}, "Y": {"effective_coordination_number": 5.14, "oxygen_bond_angstrom": 2.258, "share_of_its_oxygens_on_Si": 0.39, "share_of_its_oxygens_on_Hf": 0.57}}, "Si_O_Si_bridges": 45, "oxygens_on_one_Si": 7, "O_O_bonds": 0}, "structure_from_the_learned_potentials": {"cell_angstrom": [10.5, 10.5, 29.0], "elements": "O O O O O Si O Si O O O O Si O Si O Si O Si O O O O Si O Si Si Si O Si O O O Si O Si Si O Si Si O O Si O O Si O Si O O O O O O O Si Si O O O O Si O O O O O O Si O O Si O O O O Hf O Hf Hf Hf Hf O O O O O O O Hf O O O O O O Hf O Hf Hf O O O O O O Hf O O O O Hf O Hf O O O Hf O Hf O O O O Hf O O O O O Hf Hf Hf O O Hf Hf O O Hf O Hf Hf Hf Y O O Y Y O O O Y Y O O O Eu O O Eu O Y O", "tags": "11101000101010011001111111101001000111111101001000110011101000000100001011211122222121222121112122121111212211212121222222112212221211111211211211111111111111111111", "positions_angstrom": [[4.308, 1.486, 10.63], [2.462, 7.739, 9.912], [6.201, 5.458, 11.586], [7.817, 4.798, 7.992], [0.976, 6.706, 11.505], [1.522, 1.25, 6.241], [5.402, 3.393, 7.735], [4.64, 0.647, 6.372], [7.333, 1.402, 13.932], [2.52, 8.545, 5.421], [4.323, 4.557, 9.777], [1.077, 5.396, 6.722], [4.52, 0.329, 9.47], [9.558, 6.74, 7.953], [8.636, 4.002, 6.836], [9.333, 1.306, 9.52], [2.698, 7.364, 11.521], [3.071, 0.876, 6.127], [10.462, 2.067, 8.595], [3.393, 5.799, 11.74], [8.281, 0.14, 11.767], [7.56, 6.706, 9.729], [4.023, 1.478, 13.474], [10.278, 5.685, 11.365], [10.401, 1.697, 11.88], [1.365, 7.817, 14.339], [5.532, 9.02, 11.522], [1.106, 8.886, 6.138], [5.504, 0.507, 16.286], [4.436, 5.568, 5.74], [0.708, 10.421, 5.678], [0.814, 2.923, 9.743], [4.964, 9.688, 5.739], [10.241, 6.297, 6.534], [1.336, 2.779, 5.636], [7.356, 0.02, 13.132], [4.683, 4.933, 11.283], [8.009, 2.783, 11.507], [3.86, 2.15, 12.048], [8.912, 1.507, 11.141], [5.643, 7.491, 16.241], [9.687, 5.18, 9.951], [2.011, 4.146, 6.268], [0.187, 8.884, 14.051], [1.316, 8.785, 7.765], [4.153, 4.334, 8.22], [2.36, 2.811, 11.921], [5.995, 3.208, 6.211], [0.04, 7.7, 5.756], [4.352, 5.691, 7.361], [0.339, 4.303, 12.079], [5.822, 10.124, 12.663], [7.597, 3.036, 6.105], [9.241, 5.176, 5.866], [3.026, 10.213, 9.317], [0.84, 2.886, 11.351], [7.341, 6.599, 11.31], [9.753, 3.099, 7.577], [6.796, 7.999, 11.798], [5.626, 4.54, 5.346], [3.855, 8.33, 7.66], [4.02, 8.399, 6.03], [4.667, 7.1, 5.294], [5.421, 1.825, 5.607], [1.115, 1.322, 7.786], [5.593, 9.774, 10.073], [2.792, 3.655, 7.621], [5.012, 0.698, 7.957], [2.661, 8.774, 8.682], [3.067, 4.83, 5.226], [4.788, 3.552, 12.172], [8.626, 5.834, 8.922], [2.518, 0.712, 16.107], [2.178, 0.354, 20.127], [2.187, 2.054, 23.773], [2.283, 3.041, 19.646], [3.837, 9.313, 19.752], [5.68, 0.336, 20.104], [7.437, 8.452, 23.346], [2.185, 5.865, 22.25], [0.436, 8.453, 23.348], [0.437, 3.201, 23.348], [7.437, 6.979, 21.958], [0.396, 5.497, 18.032], [0.436, 9.703, 21.763], [7.388, 0.218, 18.25], [0.437, 1.73, 21.958], [5.687, 7.307, 23.772], [0.437, 4.453, 21.765], [9.096, 1.582, 18.309], [9.184, 9.746, 23.719], [2.054, 8.276, 15.777], [5.666, 5.587, 20.098], [9.086, 5.558, 20.066], [9.185, 2.054, 23.772], [4.087, 5.819, 14.483], [3.937, 8.452, 23.349], [7.435, 1.729, 21.958], [5.679, 1.467, 18.333], [5.686, 5.865, 22.25], [0.435, 2.52, 18.059], [3.965, 2.56, 17.648], [3.902, 0.091, 18.253], [5.635, 8.281, 20.012], [2.186, 7.305, 23.774], [9.184, 0.681, 16.428], [5.685, 0.616, 22.247], [9.186, 7.305, 23.773], [5.602, 3.033, 19.736], [1.998, 8.251, 19.609], [3.934, 4.451, 21.767], [0.431, 9.478, 19.743], [7.436, 9.702, 21.762], [5.675, 6.92, 18.442], [3.934, 9.702, 21.765], [4.17, 5.426, 17.894], [2.184, 9.747, 23.722], [2.185, 0.616, 22.248], [0.436, 6.98, 21.959], [9.186, 0.617, 22.247], [5.686, 2.056, 23.773], [5.685, 4.497, 23.724], [9.307, 8.346, 19.599], [2.276, 5.536, 20.025], [7.436, 3.201, 23.348], [3.936, 1.729, 21.959], [4.183, 8.2, 11.583], [3.936, 6.978, 21.962], [7.434, 4.452, 21.765], [2.183, 4.496, 23.725], [3.97, 2.191, 15.442], [9.186, 5.866, 22.249], [7.404, 4.186, 19.567], [0.742, 10.379, 18.004], [7.291, 5.555, 14.403], [3.96, 4.206, 19.567], [0.428, 4.154, 19.547], [9.186, 4.495, 23.721], [9.229, 0.385, 20.05], [2.218, 1.463, 18.294], [5.687, 9.747, 23.721], [7.421, 9.385, 19.729], [5.629, 5.559, 15.538], [3.936, 3.201, 23.349], [4.03, 9.346, 16.309], [7.251, 8.177, 18.108], [7.398, 2.686, 18.034], [2.291, 4.973, 13.739], [6.935, 3.405, 13.362], [2.535, 3.408, 15.067], [0.643, 6.348, 14.455], [5.542, 3.49, 15.203], [2.27, 6.627, 18.078], [8.923, 7.344, 14.296], [7.17, 5.484, 17.938], [3.973, 8.061, 18.086], [9.169, 3.105, 19.763], [0.495, 10.226, 15.823], [9.2, 8.068, 16.275], [2.439, 7.782, 13.13], [9.023, 6.751, 18.101], [8.822, 6.288, 12.05], [7.539, 9.7, 16.29], [7.84, 9.291, 14.102]]}, "structure_after_r2SCAN": {"cell_angstrom": [10.5, 10.5, 29.0], "elements": "O O O O O Si O Si O O O O Si O Si O Si O Si O O O O Si O Si Si Si O Si O O O Si O Si Si O Si Si O O Si O O Si O Si O O O O O O O Si Si O O O O Si O O O O O O Si O O Si O O O O Hf O Hf Hf Hf Hf O O O O O O O Hf O O O O O O Hf O Hf Hf O O O O O O Hf O O O O Hf O Hf O O O Hf O Hf O O O O Hf O O O O O Hf Hf Hf O O Hf Hf O O Hf O Hf Hf Hf Y O O Y Y O O O Y Y O O O Eu O O Eu O Y O", "tags": "11101000101010011001111111101001000111111101001000110011101000000100001011211122222121222121112122121111212211212121222222112212221211111211211211111111111111111111", "positions_angstrom": [[4.342, 1.468, 10.617], [2.441, 7.739, 9.895], [6.128, 5.473, 11.59], [7.817, 4.798, 7.992], [0.937, 6.687, 11.462], [1.522, 1.25, 6.241], [5.402, 3.393, 7.735], [4.64, 0.647, 6.372], [7.134, 1.481, 13.82], [2.52, 8.545, 5.421], [4.306, 4.566, 9.772], [1.077, 5.396, 6.722], [4.524, 0.31, 9.463], [9.558, 6.74, 7.953], [8.636, 4.002, 6.836], [9.298, 1.341, 9.498], [2.658, 7.327, 11.484], [3.071, 0.876, 6.127], [10.462, 2.067, 8.595], [3.289, 5.742, 11.732], [8.134, 0.234, 11.669], [7.54, 6.683, 9.727], [3.961, 1.444, 13.449], [10.25, 5.655, 11.363], [10.331, 1.7, 11.863], [1.225, 7.897, 14.179], [5.51, 8.944, 11.48], [1.106, 8.886, 6.138], [5.271, 0.601, 16.161], [4.436, 5.568, 5.74], [0.708, 10.421, 5.678], [0.802, 2.92, 9.739], [4.964, 9.688, 5.739], [10.241, 6.297, 6.534], [1.336, 2.779, 5.636], [7.214, 0.102, 13.027], [4.616, 4.924, 11.291], [7.992, 2.894, 11.473], [3.84, 2.121, 12.024], [8.844, 1.583, 11.097], [5.405, 7.599, 16.091], [9.681, 5.164, 9.939], [2.011, 4.146, 6.268], [0.037, 8.932, 13.82], [1.316, 8.785, 7.765], [4.153, 4.334, 8.22], [2.334, 2.747, 11.872], [5.995, 3.208, 6.211], [0.04, 7.7, 5.756], [4.352, 5.691, 7.361], [0.329, 4.281, 12.072], [5.708, 10.094, 12.59], [7.597, 3.036, 6.105], [9.241, 5.176, 5.866], [3.019, 10.215, 9.313], [0.816, 2.862, 11.345], [7.309, 6.568, 11.305], [9.753, 3.099, 7.577], [6.832, 7.996, 11.798], [5.626, 4.54, 5.346], [3.855, 8.33, 7.66], [4.02, 8.399, 6.03], [4.667, 7.1, 5.294], [5.421, 1.825, 5.607], [1.115, 1.322, 7.786], [5.56, 9.697, 10.029], [2.792, 3.655, 7.621], [5.012, 0.698, 7.957], [2.661, 8.774, 8.682], [3.067, 4.83, 5.226], [4.746, 3.535, 12.151], [8.626, 5.834, 8.922], [2.31, 0.804, 16.009], [1.906, 0.416, 19.942], [1.918, 2.105, 23.582], [2.049, 3.103, 19.45], [3.554, 9.376, 19.583], [5.435, 0.405, 19.947], [7.168, 8.502, 23.155], [1.917, 5.916, 22.059], [0.168, 8.503, 23.157], [0.168, 3.252, 23.157], [7.168, 7.029, 21.767], [0.171, 5.52, 17.862], [0.167, 9.754, 21.572], [7.154, 0.307, 18.114], [0.169, 1.781, 21.767], [5.419, 7.357, 23.581], [0.168, 4.504, 21.574], [8.853, 1.666, 18.164], [8.916, 9.796, 23.528], [1.852, 8.362, 15.633], [5.419, 5.663, 19.921], [8.769, 5.636, 19.877], [8.917, 2.105, 23.58], [3.95, 5.834, 14.437], [3.669, 8.502, 23.158], [7.167, 1.78, 21.766], [5.449, 1.55, 18.233], [5.417, 5.916, 22.059], [0.193, 2.599, 17.906], [3.762, 2.632, 17.52], [3.67, 0.167, 18.117], [5.368, 8.367, 19.846], [1.918, 7.356, 23.583], [8.891, 0.847, 16.266], [5.417, 0.667, 22.056], [8.918, 7.355, 23.582], [5.354, 3.115, 19.592], [1.71, 8.335, 19.404], [3.666, 4.502, 21.576], [0.162, 9.574, 19.563], [7.167, 9.753, 21.571], [5.403, 7.014, 18.301], [3.666, 9.752, 21.574], [3.919, 5.506, 17.745], [1.915, 9.797, 23.531], [1.917, 0.667, 22.057], [0.168, 7.03, 21.768], [8.918, 0.667, 22.056], [5.418, 2.106, 23.582], [5.417, 4.548, 23.533], [9.049, 8.439, 19.405], [2.022, 5.589, 19.849], [7.168, 3.252, 23.157], [3.668, 1.78, 21.768], [4.228, 8.027, 11.538], [3.667, 7.029, 21.771], [7.166, 4.503, 21.574], [1.915, 4.547, 23.534], [3.871, 2.234, 15.372], [8.918, 5.916, 22.058], [7.148, 4.266, 19.396], [0.45, 10.502, 17.837], [7.17, 5.67, 14.378], [3.71, 4.274, 19.397], [0.207, 4.191, 19.37], [8.917, 4.545, 23.53], [8.983, 0.463, 19.89], [1.974, 1.519, 18.11], [5.418, 9.798, 23.53], [7.168, 9.448, 19.561], [5.506, 5.635, 15.506], [3.668, 3.252, 23.158], [3.794, 9.415, 16.17], [6.979, 8.256, 17.943], [7.145, 2.769, 17.896], [2.154, 4.996, 13.72], [6.878, 3.515, 13.345], [2.391, 3.389, 14.953], [0.508, 6.429, 14.333], [5.41, 3.574, 15.12], [2.011, 6.697, 17.913], [8.783, 7.466, 14.165], [6.839, 5.544, 17.7], [3.714, 8.127, 17.938], [8.923, 3.193, 19.582], [0.215, 10.358, 15.609], [9.058, 8.268, 16.126], [2.358, 7.903, 13.02], [8.776, 6.807, 17.888], [8.78, 6.22, 12.041], [7.284, 9.808, 16.158], [7.754, 9.419, 14.008]]}, "run_times": ["melt and quench of 2 cells with the learned potential PET-MAD, 64 runs (164 atoms): 2,312 to 5,777 s each on 4 vCPUs (AMD EPYC, Intel Xeon).", "r²SCAN relaxation in VASP, 128 runs (164 atoms): 1,114 to 4,416 s each on 16 vCPUs (AMD EPYC, Intel Xeon).", "HSE06 single point in VASP, 4 runs (164 atoms): 1,417 to 2,151 s each on 16 vCPUs (AMD EPYC)."]}